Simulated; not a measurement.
{"formula": "NiIr3", "space_group": "P4/mmm", "property": "plasma frequency and Fermi velocity", "method": {"name": "r²SCAN", "program": "The DFT code and BoltzTraP2 26.3.1", "known_error": "In our tests on 28 metals, its plasma frequencies missed the measured ones by 13% in the median and were mostly too high, most of all in the magnets Fe and FeSn, at 1.7 and 2.6 times the measured."}, "notes": ["BoltzTraP2 interpolated the bands from 845 irreducible k-points. The sums over the Fermi surface are at 300 K, without spin–orbit coupling. The plasma frequency is Drude's, unscreened. All electrons are taken to have one mean free path λ, which isn't calculated. Correlations that make electrons heavier are left out.", "These are the figures of the magnetic order that is given, and can change much with that order."], "caution": "The crystal's structure or ground state is in some doubt; see the notes after the results.", "values": {"plasma_frequency_eV": 7.45, "rms_fermi_velocity_1e5_m_per_s": 5.47, "resistivity_times_mean_free_path_1e-16_ohm_m2": 5.23, "lowest_plasma_frequency_eV": 6.91, "highest_plasma_frequency_eV": 7.71, "resistivity_times_mean_free_path_along_best_axis_1e-16_ohm_m2": 4.94, "resistivity_times_mean_free_path_along_worst_axis_1e-16_ohm_m2": 5.91, "spin_polarisation_of_current_percent": -13}, "structure": {"cell": {"a": 2.705, "c": 7.282}, "sites": [["Ni", "1a", 0, 0, 0], ["Ir", "1b", 0, 0, 0.5], ["Ir", "2h", 0.5, 0.5, 0.2383]], "relaxed_in": "r²SCAN", "starting_structure": "a calculated one from the Alexandria database"}, "ground_state": {"method": "r²SCAN", "program": "dft", "energy_above_hull_meV_per_atom": 33, "magnetic_order": "ferromagnetic", "kind_of_order_is_decided_in_this_method": false}, "notes_on_the_results": {"notes": ["The plasma frequency is 7.71 eV in the ab plane and 6.91 along c, with a root mean square of 7.45.", "The resistivity times λ is 4.94 × 10⁻¹⁶ Ω m² in the ab plane and 5.91 along c, with a harmonic mean of 5.23.", "The mean plasma frequency is 4.92 eV for the majority spin and 5.59 eV for the minority spin, which add in squares. In these sums the two spins have 0.42 and 0.52 states per eV and atom, with root-mean-square velocities of 5.41 and 5.51 × 10⁵ m/s. With one relaxation time, the current's spin polarisation is 13%, in favour of the minority spin.", "The remaining notes are on the crystal's structure and ground state.", "Another structure of this formula, one from the Materials Project in space group I4/mmm, lies 14 meV per atom below the crystal.", "The magnetic order is undecided, since the lowest states are too close to rank with confidence. DFT often gives a metal weak moments that the real one lacks, so this one's may not be real."]}, "run_times": {"this_property": ["r²SCAN single point with band energies, 5 runs (4 atoms, 3,888 k-points, spin-polarised): from 11 s (bands at 140 k-points) to 19 s (bands at 845 k-points) on 16 vCPUs (AMD EPYC), summing to 71 s.", "BoltzTraP2, band interpolation and Boltzmann transport, 3 runs (4 atoms): from 23 s (21 bands, 140 irreducible k-points) to 32 s (19 bands, 845 irreducible k-points) on 4 vCPUs (AMD EPYC), summing to 83 s.", "Together these used 24 vCPU-minutes."]}}